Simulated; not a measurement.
{"formula": "C8H18Cl3FeN2O6", "space_group": "C2", "property": "relaxed structure and formation energy", "method": {"name": "r²SCAN+U+rVV10 (U = 2.5 eV on Fe)", "program": "dft", "known_error": "On molecular and organic crystals with hydrogen in our tests, none with a Hubbard U, it put 14 formation energies 0.1 eV per atom below their measured enthalpies, and made volumes 5% too small, on average. Its competing phases and elements may have used any of our builds. Put on one zero, their energies agreed within 0.13 meV per atom in nine of ten, but about one magnetic run in fifty ended in another state."}, "notes": ["The hull is built from a list of measured and predicted phases of these elements, in the same method. Most of those were relaxed by a learned potential and then loosely by DFT, which in a few left the potential's cell as it was.", "The energies of the metals with a U, and of O₂, F₂ and Cl₂, each have a shift that is fitted to measured formation enthalpies.", "The formation energy leaves out zero-point energy, which matters with so much hydrogen, and in our tests those of compounds rich in N–H bonds lay 0.06 to 0.19 eV per atom below their measured enthalpies.", "An organic compound can lie far above the hull and still keep, since its bonds change only over high barriers.", "The groups are judged by their atoms' distances, and leave out bonds to metals.", "A label such as H1 counts that element's sites, in the structure's order.", "Our list of phases has no other structure of this formula, so none was compared.", "In our tests on oxides, the gap in r²SCAN with a U missed measured ones by 0.5 eV on average, and was about as often too wide as too narrow.", "r²SCAN+U+rVV10 can choose the wrong magnetic order, or give one to a crystal that really has none."], "caution": "Some of these results are doubtful; see the notes after them.", "structure": {"cell": {"a": 9.712, "b": 9.424, "c": 8.297, "beta": 108.91}, "sites": [["N", "4c", 0.1266, -0.0004, 0.6012], ["H", "4c", 0.0219, -0.0111, 0.7868], ["H", "4c", 0.0752, 0.1617, 0.7445], ["H", "4c", 0.0789, 0.5454, 0.7281], ["H", "4c", 0.1076, 0.7859, 0.6617], ["H", "4c", 0.1442, 0.816, 0.4671], ["H", "4c", 0.137, 0.1965, 0.4885], ["H", "4c", 0.2106, 0.0502, 0.4051], ["H", "4c", 0.2113, 0.6391, 0.8537], ["H", "4c", 0.2312, 0.9959, 0.6892], ["Fe", "2a", 0, 0.6261, 0], ["C", "4c", 0.0269, 0.0623, 0.6874], ["C", "4c", 0.0725, 0.3325, 0.0758], ["C", "4c", 0.0816, 0.8507, 0.5477], ["C", "4c", 0.1218, 0.086, 0.4482], ["O", "4c", 0.1116, 0.6044, 0.8329], ["O", "4c", 0.1183, 0.4563, 0.1322], ["O", "4c", 0.1313, 0.2192, 0.1314], ["Cl", "2b", 0, 0.4479, 0.5], ["Cl", "4c", 0.1705, 0.7857, 0.1583]], "relaxed_in": "r²SCAN+U+rVV10 (U = 2.5 eV on Fe)", "before_relaxation": {"source": "a measured one from the Crystallography Open Database", "space_group": "C2", "cell": {"a": 9.872, "b": 9.664, "c": 8.427, "beta": 109.57}, "sites": [["N", "4c", 0.1238, 0, 0.6035], ["H", "4c", 0.0188, 0.0087, 0.7743], ["H", "4c", 0.0614, 0.1558, 0.7265], ["H", "4c", 0.075, 0.5686, 0.741], ["H", "4c", 0.0912, 0.7993, 0.6546], ["H", "4c", 0.1362, 0.8152, 0.4933], ["H", "4c", 0.1428, 0.1768, 0.4793], ["H", "4c", 0.1953, 0.0446, 0.4078], ["H", "4c", 0.199, 0.6306, 0.859], ["H", "4c", 0.2147, 0.9997, 0.6793], ["Fe", "2a", 0, 0.6184, 0], ["C", "4c", 0.025, 0.0655, 0.6821], ["C", "4c", 0.0731, 0.3334, 0.0751], ["C", "4c", 0.0782, 0.8548, 0.5546], ["C", "4c", 0.1223, 0.0801, 0.4506], ["O", "4c", 0.1118, 0.6005, 0.836], ["O", "4c", 0.1173, 0.4542, 0.1304], ["O", "4c", 0.1321, 0.2243, 0.1287], ["Cl", "2b", 0, 0.4514, 0.5], ["Cl", "4c", 0.1653, 0.7732, 0.1604]]}}, "values": {"formation_energy_eV_per_atom": -0.615, "energy_above_hull_meV_per_atom": 156, "band_gap_eV": 2.49, "gap_is_direct": false, "least_direct_gap_eV": 2.67, "density_g_per_cm3": 1.85, "volume_Å3_per_atom": 9.45, "magnetic_order": "ferromagnetic", "kind_of_order_is_decided_in_this_method": false, "net_moment_μB_per_formula_unit": 5.0, "covalent_groups_of_non_metals_per_formula_unit": {"C6H14N2": 1, "H2O": 2, "C2O4": 1}, "dimensions_of_bonding": 0, "is_polar": true, "nearest_neighbours_Å": {"H–O": 0.98, "N–H": 1.04, "H–C": 1.08, "C–O": 1.23, "H–Cl": 2.02, "Fe–O": 2.03, "Fe–Cl": 2.31}, "neighbours": {"N": "1 H at 1.04 Å and 3 C (1 at 1.49 and 2 at 1.50 Å)", "H1, H2, H4, H5, H6 and H7": "1 C at 1.08 to 1.09 Å", "H3": "1 O at 0.99 Å, facing 1 Cl at 2.02 Å (O–H···Cl 173°)", "H8": "1 O at 0.98 Å, facing 1 O at 1.67 Å (O–H···O 171°)", "H9": "1 N at 1.04 Å, facing 1 O at 1.75 Å (N–H···O 163°)", "Fe": "4 O (2 at 2.03 and 2 at 2.07 Å) and 2 Cl at 2.31 Å [FeO₄Cl₂ octahedron, angles 78 to 99°]", "C1, C3 and C4": "2 H at 1.08 to 1.09 Å (110 to 111° apart), 1 N at 1.49 to 1.50 Å and 1 C at 1.53 Å (N–C–C 108°)", "C2": "2 O at 1.23 and 1.28 Å (126° apart) and 1 C at 1.55 Å", "O1": "2 H at 0.98 and 0.99 Å (111° apart) and 1 Fe at 2.03 Å", "O2": "1 C at 1.28 Å and 1 Fe at 2.07 Å (C–O–Fe 116°)", "O3": "1 C at 1.23 Å", "Cl1": "2 H at 2.02 Å (126° apart)", "Cl2": "1 Fe at 2.31 Å"}, "lowest_mixture_of_other_formulas": [{"formula": "NH4Cl", "space_group": "P-43m", "share_of_atoms": 0.316, "formation_energy_eV_per_atom": -0.687, "structure_is_from": "the Materials Project"}, {"formula": "H2O", "space_group": "R-3", "share_of_atoms": 0.296, "formation_energy_eV_per_atom": -1.085, "structure_is_from": "the Materials Project"}, {"formula": "C", "share_of_atoms": 0.204}, {"formula": "FeCl2·4H2O", "space_group": "P2_1/c", "share_of_atoms": 0.099, "formation_energy_eV_per_atom": -1.133, "structure_is_from": "the Materials Project"}, {"formula": "Fe(OH)Cl", "space_group": "P2_1/c", "share_of_atoms": 0.053, "formation_energy_eV_per_atom": -1.311, "structure_is_by_analogy": true}, {"formula": "FeCO3", "space_group": "C2/c", "share_of_atoms": 0.033, "formation_energy_eV_per_atom": -1.604, "structure_is_from": "the Materials Project"}], "energy_above_that_mixture_meV_per_atom": 156}, "measured": ["Measured at an unlisted temperature: a = 9.872 Å, b = 9.664 Å, c = 8.427 Å and β = 109.57° (Cai, Acta Crystallographica E, 2009; COD 2222648). The relaxed volume is 5.2% smaller. In the measured cell, the relaxed fractional coordinates put every atom but H within 0.13 Å of its measured place, and every H within 0.27 Å. A measured place of H is often rough, above all where it was found with X-rays, which hardly see H and put it too near the atom that it is bonded to.", "Measured: volume 9.97 Å³/atom (293 K, diffraction)."], "notes_on_the_results": {"notes": ["DFT reaches this structure both by itself and after a learned potential has taken the relaxation's first steps. No distortion of lower symmetry was looked for, except any that an order of spins or orbitals brings, so the crystal may be unstable against one.", "Another state ties with parallel spins, which are shown by convention.", "The lowest orders that were compared lie within 1 meV per magnetic atom of each other, so in this method the crystal would order only below about 10 K, if at all, unless other pairs of spins couple more strongly.", "Its volume ends 5% smaller than in the measured structure from which it began. The calculation leaves out thermal and zero-point expansion.", "The strongest bonds, judged by their lengths, form separate C₆H₁₄N₂ and FeH₄C₂O₆Cl₂ groups and single Cl atoms, and the shortest contact between those is H–O at 1.67 Å. That joins two of one kind of part, and not parts of different kinds. Between atoms other than H it is O–O at 2.65 Å.", "The formation energy is relative to N₂ molecules, H₂ molecules, Fe's fitted energy, graphite, O₂'s fitted energy and Cl₂'s fitted energy.", "The magnetic order is undecided, since the lowest states are too close to rank with confidence.", "Occupations of the d shells' natural orbitals, out of 1 for each spin, with U = 2.5 eV on Fe: Fe, majority 1.00 × 3, 0.99 × 2 and minority 0.30, 0.22, 0.11, 0.08 × 2.", "The band gap runs from the top of the valence bands at a point near k = (0.44, 0, −0.33) in the majority spin to the bottom of the conduction bands at Γ in the other. The least direct gap within one spin lies at a point near k = (0.4, 0, −0.53). Here k is in the reciprocal axes of the conventional cell."]}, "run_times": {"relaxation_and_ground_state": ["The learned potential PET-OMat, first guess at the structure, which DFT may not use (38 atoms): 24 s on 4 vCPUs (AMD EPYC).", "r²SCAN+U+rVV10 single point, 14 runs: from 8 s (38 atoms, 32 k-points, light settings) to 32 s (76 atoms, 24 k-points, spin-polarised, light settings) on 16 vCPUs (AMD EPYC), summing to 4.1 min.", "r²SCAN+U+rVV10 relaxation, 7 runs (spin-polarised): from 15 s (38 atoms, 32 k-points, 2 steps) to 90 s (76 atoms, 64 k-points, 2 steps) on 16 vCPUs (AMD EPYC), summing to 5.7 min.", "r²SCAN+U+rVV10 search for the lowest filling of the orbitals (38 atoms, 9 k-points, spin-polarised, light settings): 38 s on 4 vCPUs (AMD EPYC).", "r²SCAN+U+rVV10 single point with band energies, 3 runs (38 atoms, 128 k-points, spin-polarised): from 33 s (bands at 15 k-points) to 47 s (bands at 49 k-points) on 16 vCPUs (AMD EPYC), summing to 2.1 min.", "Together these used 3.2 vCPU-hours."]}}